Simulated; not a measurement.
{"material": "amorphous SiO₂/largely crystalline HfO₂ with an oxide layer of 50% Ca and 50% Y", "family": "dipole layers between amorphous silica and largely crystalline hafnia", "design": {"dopant": "Ca", "codopant": "Y", "share": 50}, "added_cations_1e14_per_cm2": {"Ca": 3.63, "Y": 3.63}, "method": "Learned potentials made this structure. NEP89 quenched the two films, and PET-MAD relaxed them, and then, with every mass set to 25 u, melted the middle of the stack at 5000 K, held it at 3200 K for 4.5 ps, cooled it to 1400 K in 9 ps and then to 100 K, and relaxed it. r²SCAN at 500 eV (PAW, Γ point, dipole correction) then relaxed it for up to 12 steps, towards 0.12 eV/Å. Atoms tagged 0 stayed where the potentials put them, and those tagged 2 moved as one body. The undoped stacks' and crystalline oxides' values were calculated beforehand in the DFT code, with the same PAW files. A threshold shift is the vacuum step of a blank, which is the same stack with a layer of HfO₂, less this stack's.", "check_against_measurements": "This method missed its check: for six elements, differences between mean shifts were 0.32 V off, where 0.25 was allowed and predicting no change gives 0.44. That supports a large change's direction, and not its size. The other quantities are unchecked. No measured shift was compared for Ca. Measured with Y alone, in other stacks: −0.14 V for 0.1 nm of its oxide, and −0.22 V for 0.7 nm (Zheng et al., IEEE Transactions on Electron Devices, 2022).", "limits": "There is no silicon channel, gate metal or fixed charge, and the layer was put at the interface by hand. The potentials have no explicit long-range electrostatics. PET-MAD's energies favour large dipoles more than r²SCAN's do, so it probably exaggerates differences between layers. The slab's free faces can set its gap. The melt's height is fixed by an assumed volume for each oxide, which the added thickness mostly repeats.", "note": "This is one small glass. Its step scatters from glass to glass by 0.6 to 1.2 V, depending on the layer, so only the mean of many is a prediction. A state's shares are as the DFT code divides it among the atoms, and another division would give other shares.", "zero_of_the_shifts": "The blank only adds HfO₂ to HfO₂, which should shift nothing, yet its vacuum step lies 0.26 ± 0.05 V from that of the stack with no layer, for an unknown cause. So the zero of these shifts is unsure by about that much, and those from the blank were mostly more negative than the measured ones.", "threshold_shift_of_all_cells_V": {"mean": -0.735, "standard_error": 0.08, "cells": 128, "mean_from_the_stack_with_no_layer": -0.47}, "r2SCAN": {"vacuum_step_hafnia_less_silica_eV": -0.964, "slab_gap_eV": 4.36, "highest_filled_state_shares": {"O": 0.95, "Si": 0.0, "Hf": 0.04, "Ca": 0.0, "Y": 0.01}, "lowest_empty_state_shares": {"O": 0.61, "Si": 0.34, "Hf": 0.02, "Ca": 0.02, "Y": 0.02}, "threshold_shift_V": -0.556, "largest_force_left_eV_per_angstrom": 0.108, "dopants": {"Ca": {"effective_coordination_number": 5.34, "oxygen_bond_angstrom": 2.331, "share_of_its_oxygens_on_Si": 0.53, "share_of_its_oxygens_on_Hf": 0.63}, "Y": {"effective_coordination_number": 5.29, "oxygen_bond_angstrom": 2.255, "share_of_its_oxygens_on_Si": 0.38, "share_of_its_oxygens_on_Hf": 0.71}}, "Si_O_Si_bridges": 42, "oxygens_on_one_Si": 12, "O_O_bonds": 0}, "structure_from_the_learned_potentials": {"cell_angstrom": [10.5, 10.5, 29.0], "elements": "O Si O Si O O O Si O O Si Si O O Si Si O Si O Si O O O O O O Si O O Si Si O Si O O O O O O O O O Si O Si Si Si Si O O O O O O O O Si Si O O O O Si Si O O Si O O O O Si O O Hf O Hf O O O O O O O Hf Hf O Hf O O O O O O O O O O O Hf O Hf O O O Hf Hf O Hf O Hf O O O O Hf O O O O O Hf Hf Hf O Hf O Hf O O O O O Hf Hf O Hf Hf Hf O Hf O Hf O Ca Ca O Y O O O Y Y O Ca O O Ca Y O O O", "tags": "100110101110011100010110001110011100100000011001011110001000101100111110121121111111111222122111222222212111222122212121222111112221211222211122111111111111111111", "positions_angstrom": [[6.767, 3.74, 11.603], [8.084, 5.656, 6.586], [2.458, 1.23, 7.783], [0.937, 0.556, 12.421], [3.977, 6.1, 9.966], [4.621, 7.228, 5.491], [2.384, 2.613, 9.848], [8.967, 0.831, 7.171], [4.234, 8.833, 12.535], [3.358, 6.243, 12.704], [2.592, 3.048, 11.365], [7.81, 8.662, 6.788], [7.625, 8.585, 8.421], [8.292, 6.926, 10.564], [2.891, 5.974, 11.205], [7.027, 9.468, 9.597], [8.011, 5.58, 8.215], [2.859, 3.557, 5.753], [8.404, 7.239, 6.259], [8.088, 6.982, 12.201], [5.014, 1.647, 7.229], [0.917, 7.593, 15.269], [9.169, 3.046, 12.535], [6.356, 9.006, 6.156], [0.539, 3.223, 7.951], [4.599, 8.04, 7.955], [5.656, 2.627, 11.203], [9.065, 4.51, 10.328], [6.516, 7.226, 12.729], [5.016, 5.669, 5.905], [3.93, 6.607, 8.381], [6.255, 8.873, 10.841], [1.233, 7.386, 9.201], [2.027, 4.572, 11.373], [9.648, 1.973, 6.222], [4.716, 5.544, 7.483], [0.39, 0.259, 10.917], [10.43, 6.488, 8.939], [6.643, 5.344, 5.821], [5.637, 10.237, 8.744], [2.336, 6.854, 8.139], [2.965, 3.714, 7.365], [6.07, 1.26, 8.376], [8.377, 5.467, 12.709], [5.77, 8.674, 12.362], [10.417, 3.417, 6.432], [4.815, 8.59, 6.425], [10.173, 7.421, 16.303], [9.85, 0.458, 8.465], [8.56, 9.854, 10.237], [5.724, 1.278, 12.078], [1.914, 1.91, 12.303], [1.706, 7.07, 10.768], [3.967, 4.629, 5.158], [7.546, 1.38, 7.729], [0.984, 8.976, 9.03], [5.759, 0.755, 13.62], [3.644, 0.997, 6.64], [3.87, 9.921, 6.21], [9.304, 4.615, 6.202], [4.202, 3.254, 11.605], [1.226, 3.705, 5.45], [8.976, 5.901, 9.479], [8.354, 4.139, 11.75], [8.76, 9.914, 6.383], [3.258, 1.998, 5.394], [10.177, 10.02, 9.692], [1.578, 9.67, 12.952], [5.9, 2.251, 9.652], [9.116, 8.014, 12.846], [10.28, 0.864, 13.512], [2.073, 2.758, 8.317], [8.446, 5.631, 19.151], [3.316, 9.158, 22.02], [5.106, 4.372, 17.399], [8.678, 7.959, 20.147], [1.564, 8.044, 22.305], [1.696, 7.463, 20.085], [7.074, 3.402, 18.026], [1.458, 2.486, 20.206], [8.565, 2.881, 20.223], [5.123, 2.573, 20.104], [5.082, 9.657, 16.534], [3.645, 0.459, 18.704], [3.23, 2.286, 19.383], [3.594, 6.374, 19.697], [8.482, 0.379, 19.912], [10.314, 0.131, 23.408], [8.563, 4.229, 23.834], [5.062, 4.228, 23.842], [2.545, 2.343, 17.412], [8.566, 1.423, 23.783], [1.566, 9.483, 23.832], [5.02, 7.718, 20.257], [3.68, 4.697, 15.902], [9.746, 5.842, 16.357], [10.313, 9.158, 22.019], [8.562, 9.48, 23.834], [5.063, 6.671, 23.784], [3.315, 5.378, 23.41], [10.311, 1.381, 21.823], [3.316, 0.128, 23.411], [1.561, 6.672, 23.777], [5.202, 2.454, 16.583], [1.56, 1.424, 23.78], [10.141, 1.575, 19.685], [10.327, 6.638, 19.619], [8.314, 3.62, 15.764], [6.814, 0.129, 23.41], [3.316, 3.909, 22.019], [8.562, 2.793, 22.308], [9.981, 2.694, 17.965], [6.81, 3.91, 22.021], [3.316, 1.382, 21.828], [5.064, 9.479, 23.837], [9.008, 4.411, 17.64], [6.808, 6.632, 21.828], [0.656, 3.175, 15.301], [6.811, 9.16, 22.018], [0.218, 0.058, 18.519], [10.313, 6.631, 21.824], [8.562, 8.044, 22.308], [6.812, 5.378, 23.412], [9.535, 2.599, 14.441], [0.437, 5.095, 18.582], [7.236, 2.0, 16.4], [5.966, 5.836, 16.337], [5.199, 7.747, 16.944], [1.566, 4.23, 23.834], [3.315, 6.632, 21.826], [5.067, 1.422, 23.786], [7.058, 0.699, 17.905], [8.565, 6.67, 23.778], [3.977, 0.787, 16.715], [6.898, 6.849, 19.712], [10.315, 3.907, 22.019], [5.064, 8.041, 22.309], [1.565, 2.793, 22.307], [10.315, 5.378, 23.407], [0.007, 7.816, 17.934], [7.004, 1.796, 19.63], [2.344, 10.253, 16.217], [5.063, 2.791, 22.311], [6.812, 1.384, 21.826], [0.783, 7.5, 13.017], [0.658, 1.17, 16.58], [6.849, 8.041, 18.122], [1.755, 4.335, 16.855], [4.352, 0.673, 14.41], [3.521, 7.369, 17.97], [5.489, 5.571, 19.05], [3.173, 9.237, 14.398], [8.628, 9.439, 18.25], [6.859, 1.603, 14.418], [8.689, 9.799, 14.251], [3.337, 4.441, 18.719], [4.341, 7.543, 15.117], [2.006, 9.137, 18.36], [4.784, 5.727, 14.305], [9.008, 8.54, 16.073], [6.489, 9.76, 13.403], [8.999, 1.058, 15.77]]}, "structure_after_r2SCAN": {"cell_angstrom": [10.5, 10.5, 29.0], "elements": "O Si O Si O O O Si O O Si Si O O Si Si O Si O Si O O O O O O Si O O Si Si O Si O O O O O O O O O Si O Si Si Si Si O O O O O O O O Si Si O O O O Si Si O O Si O O O O Si O O Hf O Hf O O O O O O O Hf Hf O Hf O O O O O O O O O O O Hf O Hf O O O Hf Hf O Hf O Hf O O O O Hf O O O O O Hf Hf Hf O Hf O Hf O O O O O Hf Hf O Hf Hf Hf O Hf O Hf O Ca Ca O Y O O O Y Y O Ca O O Ca Y O O O", "tags": "100110101110011100010110001110011100100000011001011110001000101100111110121121111111111222122111222222212111222122212121222111112221211222211122111111111111111111", "positions_angstrom": [[6.997, 3.748, 11.614], [8.084, 5.656, 6.586], [2.458, 1.23, 7.783], [1.204, 0.549, 12.311], [4.037, 6.119, 9.958], [4.621, 7.228, 5.491], [2.492, 2.712, 9.819], [8.967, 0.831, 7.171], [4.473, 8.88, 12.608], [3.487, 6.372, 12.698], [2.814, 3.077, 11.333], [7.81, 8.662, 6.788], [7.625, 8.585, 8.421], [8.359, 6.933, 10.561], [2.995, 6.012, 11.226], [7.07, 9.491, 9.59], [8.011, 5.58, 8.215], [2.859, 3.557, 5.753], [8.404, 7.239, 6.259], [8.302, 7.012, 12.203], [5.014, 1.647, 7.229], [1.559, 7.849, 15.163], [9.499, 3.122, 12.511], [6.356, 9.006, 6.156], [0.539, 3.223, 7.951], [4.599, 8.04, 7.955], [5.874, 2.659, 11.202], [9.182, 4.514, 10.293], [6.735, 7.269, 12.74], [5.016, 5.669, 5.905], [3.93, 6.607, 8.381], [6.322, 8.858, 10.815], [1.236, 7.382, 9.203], [2.213, 4.578, 11.46], [9.648, 1.973, 6.222], [4.716, 5.544, 7.483], [0.488, 0.302, 10.868], [10.43, 6.488, 8.939], [6.643, 5.344, 5.821], [5.637, 10.237, 8.744], [2.336, 6.854, 8.139], [2.965, 3.714, 7.365], [6.07, 1.26, 8.376], [8.594, 5.499, 12.703], [5.994, 8.724, 12.376], [10.417, 3.417, 6.432], [4.815, 8.59, 6.425], [10.84, 7.687, 16.238], [9.85, 0.458, 8.465], [8.608, 9.862, 10.238], [6.027, 1.344, 12.105], [2.207, 1.868, 12.214], [1.753, 7.039, 10.752], [3.967, 4.629, 5.158], [7.546, 1.38, 7.729], [0.984, 8.976, 9.03], [6.15, 0.792, 13.627], [3.644, 0.997, 6.64], [3.87, 9.921, 6.21], [9.304, 4.615, 6.202], [4.415, 3.284, 11.551], [1.226, 3.705, 5.45], [8.996, 5.898, 9.469], [8.579, 4.158, 11.763], [8.76, 9.914, 6.383], [3.258, 1.998, 5.394], [10.218, 10.036, 9.69], [1.854, 9.67, 12.81], [6.0, 2.261, 9.647], [9.342, 8.057, 12.806], [10.64, 0.923, 13.462], [2.073, 2.758, 8.317], [9.173, 5.913, 19.026], [4.105, 9.488, 21.9], [5.779, 4.622, 17.264], [9.429, 8.259, 20.024], [2.352, 8.374, 22.186], [2.443, 7.723, 19.988], [7.772, 3.665, 17.906], [2.234, 2.797, 20.094], [9.347, 3.214, 20.086], [5.898, 2.885, 20.005], [5.888, 9.904, 16.498], [4.414, 0.667, 18.664], [4.013, 2.495, 19.314], [4.353, 6.655, 19.585], [9.259, 0.711, 19.826], [11.103, 0.461, 23.289], [9.352, 4.559, 23.715], [5.85, 4.558, 23.722], [3.22, 2.481, 17.363], [9.354, 1.753, 23.664], [2.355, 9.813, 23.713], [5.79, 8.001, 20.142], [4.261, 4.873, 15.855], [10.37, 6.118, 16.255], [11.102, 9.489, 21.9], [9.351, 9.811, 23.715], [5.852, 7.001, 23.665], [4.104, 5.708, 23.291], [11.1, 1.711, 21.704], [4.105, 0.458, 23.292], [2.35, 7.003, 23.658], [5.832, 2.663, 16.532], [2.348, 1.754, 23.661], [10.919, 1.895, 19.571], [11.063, 6.909, 19.509], [8.963, 3.797, 15.641], [7.603, 0.459, 23.291], [4.105, 4.239, 21.9], [9.351, 3.123, 22.189], [10.765, 2.984, 17.814], [7.599, 4.24, 21.901], [4.104, 1.712, 21.709], [5.853, 9.81, 23.718], [9.685, 4.66, 17.53], [7.597, 6.962, 21.709], [1.329, 3.316, 15.151], [7.6, 9.49, 21.899], [0.952, 0.335, 18.462], [11.102, 6.961, 21.705], [9.351, 8.374, 22.189], [7.601, 5.708, 23.293], [10.168, 2.751, 14.362], [1.136, 5.365, 18.468], [7.86, 2.201, 16.308], [6.554, 6.062, 16.114], [5.899, 7.981, 16.843], [2.355, 4.561, 23.715], [4.104, 6.962, 21.707], [5.856, 1.752, 23.667], [7.755, 0.971, 17.867], [9.354, 7.0, 23.659], [4.658, 0.942, 16.623], [7.653, 7.148, 19.578], [11.104, 4.237, 21.9], [5.852, 8.372, 22.19], [2.354, 3.123, 22.187], [11.104, 5.709, 23.288], [0.731, 8.082, 17.832], [7.768, 2.111, 19.541], [2.985, 10.38, 16.282], [5.852, 3.122, 22.192], [7.601, 1.714, 21.707], [1.03, 7.56, 12.98], [1.316, 1.328, 16.484], [7.611, 8.298, 17.979], [2.391, 4.414, 16.841], [4.751, 0.756, 14.422], [4.236, 7.691, 17.908], [6.22, 5.937, 18.81], [3.372, 9.284, 14.421], [9.34, 9.751, 18.17], [7.335, 1.522, 14.432], [9.021, 9.979, 14.224], [4.093, 4.668, 18.631], [4.832, 7.81, 15.121], [2.742, 9.428, 18.388], [5.125, 5.991, 14.226], [9.698, 8.816, 15.991], [6.816, 9.791, 13.336], [9.61, 1.267, 15.733]]}, "run_times": ["melt and quench of 2 cells with the learned potential PET-MAD, 64 runs (162 atoms): 2,284 to 5,014 s each on 4 vCPUs (AMD EPYC, Intel Xeon).", "r²SCAN relaxation, 128 runs (162 atoms): 101 to 951 s each on 16 vCPUs (AMD EPYC, Intel Xeon).", "HSE06 single point, 4 runs (162 atoms): 421 to 576 s each on 16 vCPUs (AMD EPYC)."]}